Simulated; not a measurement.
{"formula": "CrMnRu4Ga2", "space_group": "P4/mmm", "property": "magnetic ground state among collinear orders", "method": {"name": "r²SCAN", "program": "dft", "known_error": "On metals of V to Ni other than oxides and halides in our tests, it told rightly whether a magnet has a net moment or is an antiferromagnet in 82 of 96, made strong magnets' net moments 14% too large on average, and gave moments to 13 of 22 that have no magnetic order. Its competing phases and elements may have used any of our builds. Put on one zero, their energies agreed within 0.13 meV per atom in nine of ten, but about one magnetic run in fifty ended in another state."}, "notes": ["The moments are spins alone, and a site's is that within a sphere whose radius is about 0.4 of its atom's shortest bond.", "Plain r²SCAN's moments in the antiferromagnetic metals that we tested were about right where the measured ones are large, but 1 to 2 μB too high where those are about 2 μB or less. Plain r²SCAN also gives moments, small or large, to many metals that have no magnetic order."], "caution": "Some of these results are doubtful; see the notes after them.", "structure": {"cell": {"a": 4.224, "c": 5.948}, "sites": [["Cr", "1a", 0, 0, 0], ["Mn", "1d", 0.5, 0.5, 0.5], ["Ru", "4i", 0, 0.5, 0.2522], ["Ga", "1b", 0, 0, 0.5], ["Ga", "1c", 0.5, 0.5, 0]], "relaxed_in": "r²SCAN", "starting_structure": "a calculated one from the Open Quantum Materials Database"}, "values": {"magnetic_order": "antiferromagnetic", "kind_of_order_is_decided_in_this_method": true, "net_moment_μB_per_formula_unit": 0.0, "site_moments_μB": {"Cr": [2.25, -2.25], "Mn": [2.95, -2.95], "Ru": [0.14, -0.14, 0.11, -0.11]}, "list_of_orders": [{"order": "the ground state's order (spins opposed in half of the Cr–Cr pairs at 4.22 Å, half of the Mn–Mn pairs at 4.22 Å, half of the Cr–Mn pairs at 4.22 Å and 2/3 of the Cr–Cr pairs at 5.96 Å)", "energy_meV_per_magnetic_atom": -42}, {"order": "spins opposed in all of the Cr–Cr pairs at 4.22 Å, all of the Mn–Mn pairs at 4.22 Å, half of the Cr–Mn pairs at 4.22 Å and 1/3 of the Cr–Cr pairs at 5.96 Å", "energy_meV_per_magnetic_atom": -38}, {"order": "spins opposed in all of the Cr–Cr pairs at 4.22 Å, none of the Mn–Mn pairs at 4.22 Å, half of the Cr–Mn pairs at 4.22 Å and 1/3 of the Cr–Cr pairs at 5.96 Å", "energy_meV_per_magnetic_atom": -37}, {"order": "Cr opposed to Mn (spins opposed in none of the Cr–Cr pairs at 4.22 Å, none of the Mn–Mn pairs at 4.22 Å, all of the Cr–Mn pairs at 4.22 Å and none of the Cr–Cr pairs at 5.96 Å)", "energy_meV_per_magnetic_atom": -31}, {"order": "parallel spins", "energy_meV_per_magnetic_atom": 0}]}, "ground_state": {"method": "r²SCAN", "program": "dft", "energy_above_hull_meV_per_atom": 0}, "notes_on_the_results": {"notes": ["By their coarse meshes of k-points, the list's energies can be several meV off.", "Spins are opposed in half of the Cr–Mn pairs at 4.21 Å and in half of the Cr–Cr pairs at 4.22 Å. The spins form (100) layers 2.1 Å apart, two up and two down.", "This is the lowest state found from 11 collinear starts. The list's distances and energies, per Cr or Mn atom, are from rougher runs with fewer k-points, on the structure relaxed from parallel spins. With the two compared states relaxed and with the full k-points, this state lies 44 meV per Cr or Mn atom below parallel spins. The list leaves out further states, from −32 up.", "In its magnetic order, a distortion shifts atoms by up to 0.01 Å, which is averaged out in the structure that is given."]}}